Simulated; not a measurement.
{"formula": "SrAg2PbCl8", "space_group": "P-1", "property": "relaxed structure and formation energy", "method": {"name": "r²SCAN+rVV10", "program": "dft"}, "notes": ["The values with spin–orbit coupling rest on a further run, with no atom moved and the spins started along c. All the others leave it out. In our tests on four compounds of Pb, formation energies lay 0.12 eV per atom below measured enthalpies on average without the coupling, and 0.03 below with it.", "The hull is built from a list of measured and predicted phases of these elements, in the same method. Most of those were relaxed by a learned potential and then loosely by DFT, which in a few left the potential's cell as it was.", "In our tests the cohesive energies of 22 transition metals missed by 0.4 eV per atom on average, and a compound carries its elements' errors in proportion.", "Without spin–orbit coupling, which lowers free atoms of Tl, Pb, Bi and Po, the cohesive energy is too high.", "A label such as Cl1 counts that element's sites, in the structure's order.", "Our list of phases has no other structure of this formula, so none was compared.", "Without a U, the gap in r²SCAN+rVV10 of a compound with moments on an open d shell can be several times too narrow.", "r²SCAN+rVV10 can choose the wrong magnetic order, or give one to a crystal that really has none."], "caution": "Some of these results are doubtful; see the notes after them.", "values": {"formation_energy_eV_per_atom": -1.345, "energy_above_hull_meV_per_atom": 42, "cohesive_energy_eV_per_atom": 3.17, "band_gap_eV": 0.5, "gap_is_direct": false, "least_direct_gap_eV": 0.64, "density_g_per_cm3": 4.19, "volume_Å3_per_atom": 26.25, "magnetic_order": "antiferromagnetic", "kind_of_order_is_decided_in_this_method": true, "net_moment_μB_per_formula_unit": 0.0, "formation_energy_with_spin_orbit_eV_per_atom": -1.317, "band_gap_with_spin_orbit_eV": 0.5, "dimensions_of_bonding": 3, "is_polar": false, "nearest_neighbours_Å": {"Ag–Cl": 2.45, "Pb–Cl": 3.0, "Sr–Cl": 3.0}, "neighbours": {"Ag": "4 Cl at 2.45 Å [AgCl₄ square]", "Sr": "8 Cl (4 at 3.00 and 4 at 3.01 Å) [SrCl₈ cube]", "Pb": "8 Cl (4 at 3.00, 2 at 3.01 and 2 at 3.02 Å) [PbCl₈ cube]", "Cl1 and Cl2": "1 Ag at 2.45 Å, 1 Sr at 3.00 to 3.01 Å and 1 Pb at 3.00 to 3.01 Å", "Cl3": "1 Ag at 2.45 Å and 2 Pb at 3.00 and 3.02 Å", "Cl4": "1 Ag at 2.45 Å and 2 Sr at 3.00 and 3.01 Å"}, "lowest_mixture_of_other_formulas": [{"formula": "Ag3Cl5", "space_group": "C2/m", "share_of_atoms": 0.444, "formation_energy_eV_per_atom": -0.621, "structure_is_by_analogy": true}, {"formula": "PbCl2", "space_group": "Pnma", "share_of_atoms": 0.25, "formation_energy_eV_per_atom": -1.464, "structure_is_from": "the Materials Project"}, {"formula": "SrCl2", "space_group": "Pnma", "share_of_atoms": 0.25, "formation_energy_eV_per_atom": -2.932, "structure_is_by_analogy": true}, {"formula": "Cl2", "space_group": "Cmce", "share_of_atoms": 0.056, "formation_energy_eV_per_atom": -0.207, "structure_is_from": "the Materials Project"}], "energy_above_that_mixture_meV_per_atom": 42}, "structure": {"cell": {"a": 6.754, "b": 4.933, "c": 9.841, "alpha": 86.67, "beta": 78.66, "gamma": 78.53}, "sites": [["Ag", "2i", 0.5006, 0.5004, 0.2502], ["Sr", "1a", 0, 0, 0], ["Pb", "1b", 0, 0, 0.5], ["Cl", "2i", 0.2648, 0.9349, 0.7165], ["Cl", "2i", 0.2662, 0.9357, 0.2167], ["Cl", "2i", 0.2656, 0.4329, 0.4673], ["Cl", "2i", 0.2643, 0.4338, 0.9676]], "relaxed_in": "r²SCAN+rVV10", "before_relaxation": {"source": "a calculated one from the Alexandria database", "space_group": "P-1", "cell": {"a": 6.324, "b": 6.368, "c": 9.048, "alpha": 83.96, "beta": 83.39, "gamma": 86.45}, "sites": [["Ag", "2i", 0.4989, 0.4997, 0.2441], ["Sr", "1a", 0, 0, 0], ["Pb", "1b", 0, 0, 0.5], ["Cl", "2i", 0.2186, 0.7998, 0.7413], ["Cl", "2i", 0.2329, 0.8136, 0.2514], ["Cl", "2i", 0.2918, 0.3242, 0.4653], ["Cl", "2i", 0.2976, 0.3301, 0.9804]]}}, "notes_on_the_results": {"notes": ["DFT reaches this structure both by itself and after a learned potential has taken the relaxation's first steps. No distortion of lower symmetry was looked for, except any that an order of spins or orbitals brings, so the crystal may be unstable against one.", "The crystal's relaxation moved far from the starting structure.", "Through its 4 Cl, Ag shares edges with 1 Sr and 1 Pb, and corners with 2 Sr and 2 Pb. Through its 8 Cl, Sr shares edges with 2 Ag, 2 Sr and 2 Pb, and corners with 4 Ag. Through its 8 Cl, Pb shares edges with 2 Ag, 2 Sr and 2 Pb, and corners with 4 Ag.", "The formation energy is relative to fcc Ag, fcc Sr (ferromagnetic in r²SCAN+rVV10, unlike the real metal; the moments lower that metal by about 8 meV per Sr atom), fcc Pb and Cl₂ molecules.", "The SrCl₂ in the mixture lies 9 meV per atom below a measured form, which is in space group Fm-3m (COD 1541509).", "The band gap is indirect, from a point near k = (−0.17, 0.38, 0.25) to the zone-boundary point k = (0, 0, 0.5). The least direct gap lies at a point near k = (−0.22, 0.4, 0.28). Here k is in the reciprocal axes of the conventional cell.", "Spin–orbit coupling changes the gap by at most a third, and on average narrows the direct gaps by under a third of the least one, so the bands are taken not to be inverted by it."], "on_the_method": {"known_error": "On compounds with a large volume per atom in our tests, it missed measured formation enthalpies by 0.06 eV per atom and volumes by 1.7% on average. Its competing phases and elements may have used any of our builds. Put on one zero, their energies agreed within 0.13 meV per atom in nine of ten, but about one magnetic run in fifty ended in another state."}}, "run_times": {"relaxation_and_ground_state": ["The learned potential PET-MAD, first guess at the structure, which DFT may not use (12 atoms): 10 s on 4 vCPUs (AMD EPYC).", "r²SCAN+rVV10 single point, 29 runs (spin-polarised): from 7 s to 30 s (both of those: 24 atoms, 24 k-points, light settings) on 16 vCPUs (Intel Xeon), summing to 7.5 min.", "r²SCAN+rVV10 single point (12 atoms, 40 k-points, light settings): 16 s on 4 vCPUs (Intel Xeon).", "r²SCAN+rVV10 relaxation, 7 runs (12 atoms, spin-polarised): from 14 s (36 k-points, 2 steps) to 2.0 min (54 k-points, 10 steps) on 16 vCPUs, summing to 5.8 min.", "r²SCAN+rVV10 single point with band energies, 4 runs (12 atoms, spin-polarised): from 22 s (40 k-points, bands at 15 k-points) to 87 s (126 k-points, bands at 251 k-points) on 16 vCPUs (Intel Xeon), summing to 3.7 min.", "r²SCAN+rVV10+SOC single point with band energies, 2 runs (12 atoms, 40 k-points): 56 s (with a search for the band edges over many further k-points) and 64 s (bands at 15 k-points) on 16 vCPUs (Intel Xeon).", "Together these used 5.1 vCPU-hours."]}}